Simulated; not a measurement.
{"formula": "Na2PuS3", "space_group": "C2/m", "property": "relaxed structure and formation energy", "method": {"name": "r²SCAN", "program": "dft", "known_error": "On compounds of Pa to Cm in our tests, with or without rVV10, it missed over 50 measured formation enthalpies by 0.07 to 0.08 eV per atom and 147 volumes by 2.2% on average."}, "notes": ["A learned potential took the relaxation's first steps, and DFT finished it. No distortion of lower symmetry was looked for, except any that an order of spins or orbitals brings, so the crystal may be unstable against one.", "The values with spin–orbit coupling rest on a further run, with no atom moved and the spins started along c. All the others leave it out. With Pa to Cm we haven't tested the coupling's effect on the formation energy against measurement, and it can differ much between functionals and between programs.", "The hull is built from a list of measured and predicted phases of these elements, in the same method. Most of those were relaxed by a learned potential and then loosely by DFT, which in a few left the potential's cell as it was.", "In our tests the cohesive energies of Th to Cm missed by up to 1 eV per atom.", "The density takes Pu's mass number as 244.", "A label such as Na1 counts that element's sites, in the structure's order.", "Our list of phases has no other structure of this formula, so none was compared.", "A partly filled 5f shell has several states in r²SCAN, and a calculation can end in one that is up to 0.1 eV per atom above the lowest, with another gap and another ranking of the magnetic orders.", "The moments on plutonium are the spins alone, without the orbital moment, which opposes the spin and is usually as large or larger. The real moments on plutonium, and their order, may be quite different, or they may vanish. With five 5f electrons plutonium's real moment is about 1 μB at most, and with six it is zero, so a larger spin here doesn't mean a larger real moment.", "Plutonium has no stable isotope, so this crystal is radioactive.", "r²SCAN can choose the wrong magnetic order, or give one to a crystal that really has none."], "caution": "Some of these results are doubtful; see the notes after them.", "values": {"formation_energy_eV_per_atom": -1.695, "energy_above_hull_meV_per_atom": 0, "cohesive_energy_eV_per_atom": 4.07, "band_gap_eV": 0.54, "gap_is_direct": false, "least_direct_gap_eV": 0.6, "density_g_per_cm3": 4.65, "volume_Å3_per_atom": 22.97, "magnetic_order": "ferromagnetic", "kind_of_order_is_decided_in_this_method": false, "net_moment_μB_per_formula_unit": 4.0, "formation_energy_with_spin_orbit_eV_per_atom": -1.71, "band_gap_with_spin_orbit_eV": 0.48, "dimensions_of_bonding": 3, "is_polar": false, "nearest_neighbours_Å": {"Pu–S": 2.69, "Na–S": 2.8}, "neighbours": {"Na1": "6 S (2 at 2.80 and 4 at 3.00 Å) [NaS₆ octahedron, angles 84 to 96°]", "Na2": "6 S at 2.90 Å [NaS₆ octahedron, angles 83 to 97°]", "Na3": "6 S (2 at 2.86, 2 at 2.93 and 2 at 3.00 Å) [NaS₆ octahedron, angles 83 to 97°]", "Pu": "6 S (2 at 2.69, 2 at 2.70 and 2 at 2.71 Å) [PuS₆ octahedron, angles 83 to 93°]", "S1": "2 Pu at 2.71 Å and 4 Na (1 at 2.80, 1 at 2.90 and 2 at 2.93 Å)", "S2": "2 Pu at 2.69 and 2.70 Å and 4 Na (1 at 2.86, 1 at 2.90 and 2 at 3.00 Å)"}, "shortest_distances_of_other_pairs_Å": {"Na–Na": 3.88, "Na–Pu": 3.99}, "lowest_mixture_of_other_formulas": [{"formula": "NaPuS2", "space_group": "R-3m", "share_of_atoms": 0.667, "formation_energy_eV_per_atom": -1.938, "structure_is_by_analogy": true}, {"formula": "Na2S2", "space_group": "P6_3/mmc", "share_of_atoms": 0.333, "formation_energy_eV_per_atom": -1.007, "structure_is_from": "the Materials Project"}], "energy_above_that_mixture_meV_per_atom": -68}, "structure": {"cell": {"a": 6.939, "b": 12.151, "c": 6.954, "beta": 109.88}, "sites": [["Na", "2a", 0, 0, 0], ["Na", "2d", 0, 0.5, 0.5], ["Na", "4g", 0, 0.3403, 0], ["Pu", "4h", 0, 0.167, 0.5], ["S", "4i", 0.2209, 0, 0.7294], ["S", "8j", 0.2459, 0.1784, 0.272]], "relaxed_in": "r²SCAN", "before_relaxation": {"source": "a calculated one from the Alexandria database", "space_group": "C2/m", "cell": {"a": 6.96, "b": 12.058, "c": 6.983, "beta": 109.61}, "sites": [["Na", "2a", 0, 0, 0], ["Na", "2d", 0, 0.5, 0.5], ["Na", "4g", 0, 0.3399, 0], ["Pu", "4h", 0, 0.1671, 0.5], ["S", "4i", 0.2194, 0, 0.7272], ["S", "8j", 0.2456, 0.1788, 0.2754]]}}, "notes_on_the_results": {"notes": ["Through their 6 S, Na1 and Na3 each share edges with 8 Na and 4 Pu, and corners with 2 Na (Na–S–Na 172°) and 4 Pu. Through its 6 S, Na2 shares edges with 6 Na and 6 Pu, and corners with 6 Na (Na–S–Na 172°). Through its 6 S, Pu shares edges with 9 Na and 3 Pu, and corners with 6 Na.", "The formation energy is relative to bcc Na, distorted δ-Pu (not its usual form, antiferromagnetic in r²SCAN, unlike the real metal) and orthorhombic S₈.", "The relaxed crystal is itself among the listed phases, one built by analogy with a form of Na₂US₃.", "The magnetic order is undecided, since the lowest states are too close to rank with confidence.", "The gap depends on the order: in r²SCAN and on the same k-points, another state, with opposed spins and no net moment, has a gap that is 0.06 eV wider.", "The band gap is indirect, from the zone-boundary point k = (0, 1, 0.5) to a point near k = (0.1, 0.01, 0.21). Both edges of the gap belong to the majority spin. The least direct gap within one spin lies at the zone-boundary point k = (0, 1, 0.5). r²SCAN puts the filled 5f levels of plutonium too high and the empty ones too low, so the real gap may be much wider than r²SCAN's. Here k is in the reciprocal axes of the conventional cell.", "Spin–orbit coupling changes the gap by at most a third, and on average narrows the direct gaps by under a third of the least one, so the bands are taken not to be inverted by it."]}, "run_times": {"relaxation_and_ground_state": ["The learned potential PET-OMat, first guess at the structure, which DFT may not use (12 atoms): 8 s on 4 vCPUs (AMD EPYC).", "r²SCAN single point, 4 runs (12 atoms, spin-polarised): from 33 s (36 k-points) to 2.1 min (80 k-points, light settings) on 4 vCPUs, summing to 5.1 min.", "r²SCAN single point, 17 runs (spin-polarised): from 15 s (24 atoms, 40 k-points, light settings) to 2.4 min (48 atoms, 36 k-points, light settings) on 16 vCPUs, summing to 13 min.", "r²SCAN relaxation (12 atoms, 80 k-points, spin-polarised, 6 steps): 91 s on 16 vCPUs (Intel Xeon).", "r²SCAN single point with band energies, 2 runs (12 atoms, 160 k-points, spin-polarised): 23 s (bands at 28 k-points) and 30 s (bands at 151 k-points) on 16 vCPUs (AMD EPYC).", "r²SCAN single point with band energies (12 atoms, 40 k-points, bands at 18 k-points, spin-polarised): 80 s on 4 vCPUs (Intel Xeon).", "r²SCAN+SOC single point with band energies, 2 runs (12 atoms, 40 k-points): 78 s (bands at 18 k-points) and 6.7 min (with a search for the band edges over many further k-points) on 16 vCPUs.", "Together these used 6.7 vCPU-hours."]}}